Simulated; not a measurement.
{"material": "amorphous SiO₂/largely crystalline HfO₂ with an oxide layer of 50% Nb and 50% Sc", "family": "dipole layers between amorphous silica and largely crystalline hafnia", "design": {"dopant": "Sc", "codopant": "Nb", "share": 50}, "added_cations_1e14_per_cm2": {"Nb": 3.63, "Sc": 3.63}, "method": "Learned potentials made this structure. NEP89 quenched the two films, and PET-MAD relaxed them, and then, with every mass set to 25 u, melted the middle of the stack at 5000 K, held it at 3200 K for 4.5 ps, cooled it to 1400 K in 9 ps and then to 100 K, and relaxed it. r²SCAN at 500 eV (PAW, Γ point, dipole correction) then relaxed it for up to 12 steps, towards 0.12 eV/Å. Atoms tagged 0 stayed where the potentials put them, and those tagged 2 moved as one body. The undoped stacks' and crystalline oxides' values were calculated beforehand in the DFT code, with the same PAW files. A threshold shift is the vacuum step of a blank, which is the same stack with a layer of HfO₂, less this stack's.", "check_against_measurements": "This method missed its check: for six elements, differences between mean shifts were 0.32 V off, where 0.25 was allowed and predicting no change gives 0.44. That supports a large change's direction, and not its size. The other quantities are unchecked. No measured shift was compared for Nb. Measured with Sc alone, in other stacks: −0.05 V for a whole film of its oxide, with fixed charge taken out (Adachi et al., ECS Transactions 11(4), 157, 2007).", "limits": "There is no silicon channel, gate metal or fixed charge, and the layer was put at the interface by hand. The potentials have no explicit long-range electrostatics. PET-MAD's energies favour large dipoles more than r²SCAN's do, so it probably exaggerates differences between layers. The slab's free faces can set its gap. The melt's height is fixed by an assumed volume for each oxide, which the added thickness mostly repeats.", "note": "This is one small glass. Its step scatters from glass to glass by 0.6 to 1.2 V, depending on the layer, so only the mean of many is a prediction. A state's shares are as the DFT code divides it among the atoms, and another division would give other shares.", "zero_of_the_shifts": "The blank only adds HfO₂ to HfO₂, which should shift nothing, yet its vacuum step lies 0.26 ± 0.05 V from that of the stack with no layer, for an unknown cause. So the zero of these shifts is unsure by about that much, and those from the blank were mostly more negative than the measured ones. This layer's mean shift is negative from the blank and positive from the stack with no layer, so the calculation doesn't show which way it moves a threshold.", "threshold_shift_of_all_cells_V": {"mean": -0.1, "standard_error": 0.065, "cells": 128, "mean_from_the_stack_with_no_layer": 0.164}, "r2SCAN": {"vacuum_step_hafnia_less_silica_eV": -1.025, "slab_gap_eV": 2.913, "highest_filled_state_shares": {"O": 0.95, "Si": 0.0, "Hf": 0.05, "Sc": 0.0, "Nb": 0.0}, "lowest_empty_state_shares": {"O": 0.29, "Si": 0.0, "Hf": 0.03, "Sc": 0.01, "Nb": 0.66}, "threshold_shift_V": -0.833, "largest_force_left_eV_per_angstrom": 0.106, "dopants": {"Nb": {"effective_coordination_number": 4.73, "oxygen_bond_angstrom": 1.927, "share_of_its_oxygens_on_Si": 0.15, "share_of_its_oxygens_on_Hf": 0.6}, "Sc": {"effective_coordination_number": 4.73, "oxygen_bond_angstrom": 2.049, "share_of_its_oxygens_on_Si": 0.37, "share_of_its_oxygens_on_Hf": 0.53}}, "Si_O_Si_bridges": 44, "oxygens_on_one_Si": 8, "O_O_bonds": 0}, "structure_from_the_learned_potentials": {"cell_angstrom": [10.5, 10.5, 29.0], "elements": "O O Si O Si O O O O O Si Si O O O O O O O Si O O Si O O O O O Si O O O O Si O Si O Si O O Si O O O Si O O O Si O Si Si Si Si Si O O O O O O O O O Si Si Si Si O Si O Si Hf O O O Hf Hf O O O O O O Hf Hf O O O O O O O O O O O O O O O Hf Hf O O Hf Hf O O Hf Hf O O O Hf O O Hf Hf Hf O Hf O O O O O Hf O O Hf Hf O Hf O O O O Hf Hf O O Hf Hf O O O O O Sc O O O O O O Nb O Nb O O Nb Sc Sc Sc O Nb O", "tags": "000100110111100000111011001101010000010101100100101111111100111110000000112212212121222121111221222222112111122221221122112121122211211112121112111111111111111111111111", "positions_angstrom": [[3.497, 2.172, 6.184], [4.709, 10.22, 8.51], [0.591, 2.062, 8.545], [7.465, 2.574, 9.223], [2.102, 1.363, 6.194], [1.678, 7.81, 5.086], [0.892, 2.109, 10.139], [2.998, 3.704, 10.461], [9.574, 1.588, 8.202], [8.789, 0.547, 10.427], [6.918, 4.014, 9.654], [9.384, 5.27, 11.295], [5.649, 3.877, 10.636], [1.025, 2.388, 5.528], [9.637, 4.157, 6.276], [4.038, 8.484, 5.738], [7.383, 0.137, 8.153], [5.687, 0.768, 6.344], [4.493, 8.453, 10.71], [4.237, 4.507, 11.12], [10.226, 6.089, 10.18], [10.448, 8.305, 8.819], [4.586, 1.017, 9.489], [8.074, 4.706, 10.543], [1.365, 6.654, 7.466], [8.922, 6.267, 7.897], [8.137, 7.635, 10.03], [2.281, 7.727, 9.737], [2.509, 8.99, 5.844], [8.539, 9.088, 12.188], [2.26, 10.498, 5.318], [3.261, 1.133, 10.393], [4.19, 7.248, 8.114], [8.236, 1.189, 9.021], [9.948, 6.637, 5.551], [6.011, 10.142, 7.485], [7.526, 5.428, 5.857], [3.847, 7.343, 9.715], [5.747, 3.474, 6.258], [5.209, 9.937, 12.658], [4.978, 2.168, 6.798], [8.793, 6.484, 12.346], [10.221, 4.273, 12.163], [4.911, 2.234, 8.441], [9.001, 5.64, 6.405], [6.41, 7.569, 12.132], [5.216, 6.1, 6.218], [1.629, 1.094, 7.742], [9.95, 0.791, 14.6], [0.963, 3.523, 7.905], [4.996, 8.341, 12.245], [9.428, 7.093, 9.176], [5.896, 0.852, 12.136], [2.28, 2.336, 10.972], [7.931, 7.721, 11.639], [4.176, 5.981, 10.481], [8.956, 7.758, 15.679], [2.141, 2.462, 12.584], [6.573, 4.87, 8.311], [2.074, 9.091, 7.396], [7.428, 0.938, 12.59], [5.822, 0.866, 10.535], [9.997, 0.536, 12.963], [5.918, 9.296, 15.269], [8.744, 0.187, 12.003], [6.244, 4.941, 6.704], [4.938, 7.596, 6.746], [1.471, 7.997, 8.392], [6.199, 8.6, 7.018], [1.042, 6.544, 5.867], [1.518, 5.007, 5.583], [0.704, 3.779, 6.303], [10.115, 9.295, 19.736], [9.931, 4.99, 18.139], [6.397, 6.509, 22.099], [9.897, 3.986, 21.909], [6.111, 3.644, 19.854], [8.146, 5.394, 22.391], [8.142, 9.273, 23.845], [6.676, 7.266, 19.545], [6.396, 3.984, 21.907], [8.098, 4.755, 20.058], [2.896, 6.508, 22.101], [10.268, 4.942, 15.012], [4.646, 5.394, 22.391], [1.145, 0.146, 22.377], [8.149, 6.834, 23.911], [3.172, 2.711, 18.182], [9.895, 1.265, 22.091], [2.892, 5.769, 18.404], [7.039, 9.923, 17.915], [8.178, 10.137, 20.164], [6.795, 6.002, 14.345], [4.644, 9.274, 23.849], [4.646, 6.833, 23.914], [1.488, 2.71, 20.099], [6.393, 9.237, 21.896], [4.644, 4.02, 23.86], [9.896, 6.511, 22.089], [4.644, 1.578, 23.906], [9.896, 9.24, 21.894], [6.397, 7.983, 23.482], [9.643, 3.585, 16.39], [1.261, 8.404, 18.765], [2.896, 9.234, 21.895], [4.86, 6.595, 18.448], [8.01, 6.105, 18.468], [4.603, 0.07, 20.235], [4.384, 2.724, 20.25], [1.145, 5.394, 22.39], [9.896, 7.982, 23.476], [1.147, 4.02, 23.862], [1.145, 1.577, 23.908], [4.296, 6.246, 16.13], [2.896, 7.983, 23.482], [2.895, 1.261, 22.09], [9.497, 7.369, 19.06], [1.24, 9.42, 16.913], [9.896, 2.727, 23.489], [6.395, 2.727, 23.488], [9.35, 1.962, 19.529], [10.241, 3.666, 19.806], [8.144, 4.02, 23.864], [6.573, 7.024, 17.056], [2.894, 3.984, 21.906], [8.049, 5.041, 16.399], [2.428, 3.522, 15.063], [4.644, 0.145, 22.375], [1.141, 6.833, 23.911], [6.395, 1.261, 22.093], [7.611, 9.143, 16.118], [2.957, 4.13, 19.712], [8.145, 1.578, 23.91], [2.899, 1.106, 19.617], [1.16, 0.059, 20.276], [4.684, 5.319, 20.218], [9.844, 10.093, 17.887], [1.144, 9.273, 23.848], [0.954, 6.482, 18.402], [8.145, 0.148, 22.376], [1.114, 5.295, 20.187], [6.714, 1.903, 19.122], [6.124, 9.256, 19.682], [2.896, 2.727, 23.485], [2.731, 8.984, 15.469], [10.074, 2.43, 14.706], [5.041, 1.951, 12.874], [1.973, 6.013, 13.962], [0.734, 0.281, 15.471], [4.281, 9.959, 14.623], [3.749, 1.334, 15.122], [4.126, 4.453, 12.738], [2.393, 0.27, 17.769], [8.62, 0.068, 15.174], [4.048, 7.91, 13.489], [4.565, 8.458, 18.686], [3.991, 3.017, 14.108], [8.304, 2.162, 16.925], [2.868, 7.031, 15.093], [1.423, 7.169, 16.489], [0.609, 2.861, 17.418], [6.172, 5.369, 15.888], [8.838, 6.213, 14.598], [0.899, 3.885, 13.676], [2.233, 2.042, 16.586], [6.103, 4.787, 18.128], [8.193, 1.054, 18.399], [5.295, 3.767, 15.268]]}, "structure_after_r2SCAN": {"cell_angstrom": [10.5, 10.5, 29.0], "elements": "O O Si O Si O O O O O Si Si O O O O O O O Si O O Si O O O O O Si O O O O Si O Si O Si O O Si O O O Si O O O Si O Si Si Si Si Si O O O O O O O O O Si Si Si Si O Si O Si Hf O O O Hf Hf O O O O O O Hf Hf O O O O O O O O O O O O O O O Hf Hf O O Hf Hf O O Hf Hf O O O Hf O O Hf Hf Hf O Hf O O O O O Hf O O Hf Hf O Hf O O O O Hf Hf O O Hf Hf O O O O O Sc O O O O O O Nb O Nb O O Nb Sc Sc Sc O Nb O", "tags": "000100110111100000111011001101010000010101100100101111111100111110000000112212212121222121111221222222112111122221221122112121122211211112121112111111111111111111111111", "positions_angstrom": [[3.497, 2.172, 6.184], [4.709, 10.22, 8.51], [0.591, 2.062, 8.545], [7.478, 2.578, 9.231], [2.102, 1.363, 6.194], [1.678, 7.81, 5.086], [0.902, 2.091, 10.134], [2.989, 3.704, 10.419], [9.574, 1.588, 8.202], [8.797, 0.51, 10.392], [6.91, 4.012, 9.648], [9.387, 5.254, 11.248], [5.635, 3.871, 10.618], [1.025, 2.388, 5.528], [9.637, 4.157, 6.276], [4.038, 8.484, 5.738], [7.383, 0.137, 8.153], [5.687, 0.768, 6.344], [4.542, 8.46, 10.633], [4.224, 4.506, 11.089], [10.233, 6.076, 10.144], [10.448, 8.305, 8.819], [4.6, 1.016, 9.484], [8.052, 4.726, 10.528], [1.365, 6.654, 7.466], [8.922, 6.267, 7.897], [8.142, 7.65, 10.001], [2.28, 7.724, 9.739], [2.509, 8.99, 5.844], [8.655, 9.064, 12.172], [2.26, 10.498, 5.318], [3.282, 1.128, 10.397], [4.19, 7.248, 8.114], [8.236, 1.189, 9.021], [9.948, 6.637, 5.551], [6.011, 10.142, 7.485], [7.526, 5.428, 5.857], [3.844, 7.34, 9.701], [5.747, 3.474, 6.258], [5.174, 9.966, 12.577], [4.978, 2.168, 6.798], [8.816, 6.476, 12.29], [10.222, 4.228, 12.076], [4.911, 2.234, 8.441], [9.001, 5.64, 6.405], [6.459, 7.647, 12.11], [5.216, 6.1, 6.218], [1.629, 1.094, 7.742], [10.001, 0.831, 14.491], [0.963, 3.523, 7.905], [5.019, 8.366, 12.173], [9.433, 7.094, 9.162], [5.927, 0.857, 12.105], [2.294, 2.332, 10.948], [7.976, 7.736, 11.608], [4.174, 5.989, 10.479], [8.997, 7.768, 15.542], [2.179, 2.459, 12.557], [6.573, 4.87, 8.311], [2.074, 9.091, 7.396], [7.458, 0.878, 12.564], [5.855, 0.88, 10.505], [10.06, 0.582, 12.86], [5.955, 9.304, 15.06], [8.788, 0.168, 11.964], [6.244, 4.941, 6.704], [4.938, 7.596, 6.746], [1.471, 7.997, 8.392], [6.199, 8.6, 7.018], [1.042, 6.544, 5.867], [1.518, 5.007, 5.583], [0.704, 3.779, 6.303], [10.106, 9.28, 19.531], [9.927, 5.023, 17.929], [6.408, 6.471, 21.864], [9.908, 3.948, 21.674], [6.126, 3.637, 19.622], [8.158, 5.356, 22.156], [8.154, 9.235, 23.61], [6.667, 7.269, 19.323], [6.408, 3.947, 21.673], [8.082, 4.755, 19.821], [2.908, 6.471, 21.866], [10.298, 4.969, 14.893], [4.657, 5.357, 22.156], [1.156, 0.108, 22.142], [8.161, 6.796, 23.676], [3.135, 2.674, 17.975], [9.907, 1.228, 21.856], [2.892, 5.753, 18.196], [7.034, 9.93, 17.703], [8.172, 10.117, 19.94], [6.806, 5.932, 14.167], [4.655, 9.236, 23.614], [4.658, 6.795, 23.68], [1.505, 2.678, 19.921], [6.405, 9.199, 21.661], [4.656, 3.982, 23.626], [9.908, 6.474, 21.854], [4.656, 1.54, 23.671], [9.908, 9.202, 21.659], [6.408, 7.946, 23.247], [9.628, 3.623, 16.253], [1.256, 8.382, 18.57], [2.908, 9.197, 21.66], [4.844, 6.592, 18.24], [8.014, 6.119, 18.271], [4.614, 0.048, 20.007], [4.399, 2.712, 20.013], [1.157, 5.356, 22.155], [9.908, 7.944, 23.242], [1.158, 3.982, 23.627], [1.157, 1.54, 23.673], [4.284, 6.248, 15.94], [2.908, 7.945, 23.247], [2.907, 1.223, 21.855], [9.489, 7.383, 18.856], [1.238, 9.387, 16.746], [9.908, 2.69, 23.254], [6.407, 2.689, 23.253], [9.285, 1.946, 19.398], [10.286, 3.604, 19.539], [8.156, 3.982, 23.629], [6.578, 7.044, 16.832], [2.906, 3.947, 21.671], [8.052, 5.053, 16.222], [2.426, 3.557, 15.008], [4.656, 0.107, 22.141], [1.153, 6.795, 23.677], [6.407, 1.223, 21.858], [7.63, 9.143, 15.942], [2.968, 4.098, 19.491], [8.157, 1.54, 23.675], [2.908, 1.077, 19.419], [1.166, 0.035, 20.045], [4.693, 5.298, 19.989], [9.841, 10.103, 17.688], [1.156, 9.235, 23.613], [0.959, 6.463, 18.208], [8.157, 0.11, 22.141], [1.122, 5.266, 19.961], [6.678, 1.886, 18.882], [6.128, 9.246, 19.463], [2.907, 2.689, 23.251], [2.715, 8.956, 15.295], [10.144, 2.462, 14.611], [5.116, 1.984, 12.844], [1.938, 6.027, 13.742], [0.792, 0.327, 15.346], [4.262, 9.958, 14.529], [3.693, 1.321, 15.013], [4.102, 4.455, 12.701], [2.393, 0.235, 17.578], [8.678, 0.087, 15.05], [4.041, 7.896, 13.365], [4.56, 8.453, 18.449], [3.978, 3.001, 14.049], [8.296, 2.192, 16.737], [2.839, 7.012, 14.907], [1.419, 7.134, 16.291], [0.529, 2.865, 17.381], [6.148, 5.37, 15.726], [8.84, 6.203, 14.495], [0.953, 3.972, 13.58], [2.127, 2.006, 16.429], [6.096, 4.796, 17.894], [8.186, 1.064, 18.197], [5.29, 3.731, 15.194]]}, "run_times": ["melt and quench of 2 cells with the learned potential PET-MAD, 64 runs (168 atoms): 2,104 to 5,550 s each on 4 vCPUs (AMD EPYC, Intel Xeon).", "r²SCAN relaxation, 128 runs (168 atoms): 101 to 1,248 s each on 16 vCPUs (AMD EPYC, Intel Xeon).", "HSE06 single point, 4 runs (168 atoms): 422 to 907 s each on 16 vCPUs (AMD EPYC, Intel Xeon)."]}